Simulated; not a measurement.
{"step": "CH3C(O)2CHC(CH3)O* → CH3C(CH)O* + CH3C(O)O*", "face": "Ir(111)", "about": "Part of a network of reactions for the thermal atomic layer deposition of Ir on itself. The slab was cut from the crystal at rev-vdW-DF2's lattice (a = 3.859 Å), and is 11.1 Å thick, with its lowest 67% of atoms held. In rev-vdW-DF2's tests of this slab with Cl, CO and an adatom, a finer k-mesh than the energies' moved an energy of adsorption by up to 0.02 eV (1.0%), a wider cell (where the site was the same) by 0.05 eV (2.3%), and more held layers by 0.06 eV (2.9%), where the percentages are of those energies' mean size.", "method": "Plane-wave PAW DFT in our DFT code. rev-vdW-DF2 made the structures and vibrations, from starts that learned potentials proposed, and r²SCAN+rVV10, optB88-vdW and RPBE are single points on those structures. optB88-vdW is close kin to rev-vdW-DF2, so their agreement shows little, and RPBE has no dispersion, so it binds large fragments too weakly. A star marks what is adsorbed. Each fragment is alone in its cell on a clean face, where a film that grows is crowded and rough. Energies are electronic, with no zero-point energy unless they say so. The slab is Ir96, with its lowest 64 atoms held, in a cell of 1.03 nm² by 30 Å, with a dipole correction. Its k-mesh is 2×2 shifted for structures and 3×3 shifted for energies, which are extrapolated from a Gaussian smearing of 0.2 eV. Each energy had a search for lower electronic states. rev-vdW-DF2's also tested for a magnet, and the other methods have spin only where it found one. Wavenumbers are with the slab held still, so by the reduced mass the stretch of a bond to one of its atoms is too low, by up to about half where that atom is much the lighter. Reactants and products are each at their lowest found, and apart, from runs that aren't among those timed here. Atoms count as bonded within 1.22 times the sum of their covalent radii plus 0.1 Å, and hollows of different stacking aren't told apart.", "search": "The learned potential PET-MAD began 18 scans and 40 guesses with the bonds half made, and refined the lowest, which it also tried at 24 other places. Another learned potential climbed from 32 copies of the lowest tops. DFT tried 2 of the lowest paths, and a lower one may exist. Moves between sites and conformers are taken to be faster than the step. One calculator jumped between all these structures, which is the likely cause of any warning on its trajectory's energy.", "known_errors": ["Against 15 barriers of small molecules on Ru, Rh, Ir and NiAl, derived from measurements (three are those of functionals that match molecular beams, one of them RPBE), the mean absolute error was 0.41 eV (46% of the mean size) in rev-vdW-DF2, 0.50 (55%) in r²SCAN+rVV10, 0.35 (39%) in optB88-vdW and 0.16 (18%) in RPBE. On average rev-vdW-DF2 put the 7 from the gas 0.56 eV (77%) too low, the 5 splittings on the surface 0.29 eV (31%) too low and the 3 recombinations 0.28 eV (22%) too high. In rev-vdW-DF2, 29 differences between them of over 0.2 eV (0.87 on average) were 58% off, and 86% had the right sign. So rev-vdW-DF2 missed our pass mark (0.2 eV and 25%, with differences under 50% off and 85% right in sign). RPBE met it. Trends between faces are barely tested. No measured case had a halogen, a precursor or a large ligand, or was on Mo or a silicide.", "A random 162 steps were searched again on PET-MAD alone, about three times as hard and from another seed. In rev-vdW-DF2 its top was over 0.1 eV lower (about 14% of a typical barrier) in 24, and that much higher in 11. Only 10 of the lower ones were converged saddles that lead to the products, and those were at most 0.5 eV lower.", "As a test of the program alone, VASP made r²SCAN+rVV10 single points on the same structures for 1099 steps of smaller fragments without spin. Its barriers differed from our DFT code's by a mean 0.004 eV (0.6% of their mean size), and by at most 0.03."], "outcome": "The top is a saddle that was converged on DFT's forces, with a negative curvature along its mode. DFT relaxations from its two sides gave the structures before and after it. Those could stop at 0.05 eV/Å, so either may be a shelf and no true minimum.", "top_above_the_reactants_eV": {"rev-vdW-DF2": 0.16, "r²SCAN+rVV10": 0.17, "optB88-vdW": 0.15, "RPBE": 0.12, "range": "0.05 eV, 33% of their mean size (0.02 eV without RPBE)"}, "reaction_energy_eV": {"rev-vdW-DF2": -1.23, "r²SCAN+rVV10": -1.32, "optB88-vdW": -1.22, "RPBE": -1.56, "range": "0.34 eV, 26% of their mean size (0.10 eV without RPBE)", "signs": "agree"}, "rates": {"about": "By transition-state theory, at kT/h over the highest in free energy of the top and the two sides, with no tunnelling, diffusion or count of equivalent paths. Where two fragments meet, a constant is per site, and is to be multiplied by both coverages. The adsorbate's atoms vibrate harmonically on a rigid slab, with imaginary modes and those under 50 cm⁻¹ raised to that, which understates the entropy of what is loosely bound.", "°C": [200, 300, 400], "forward": {"rev-vdW-DF2_zero_point_change_to_the_top_eV": -0.04, "rev-vdW-DF2_prefactor_over_the_top_at_300_°C_per_s": "9.5e+12", "log10_rate_constant_per_s": {"rev-vdW-DF2": [11.6, 11.9, 12.1], "r²SCAN+rVV10": [11.5, 11.8, 12.0], "optB88-vdW": [11.7, 12.0, 12.2], "RPBE": [12.0, 12.2, 12.4], "range": [0.5, 0.4, 0.4], "range_without_RPBE": [0.2, 0.2, 0.2]}}, "backward": {"rev-vdW-DF2_zero_point_change_to_the_top_eV": -0.02, "rev-vdW-DF2_prefactor_over_the_top_at_300_°C_per_s": "1.9e+11", "log10_rate_constant_per_s": {"rev-vdW-DF2": [-3.4, -0.8, 1.0], "r²SCAN+rVV10": [-4.3, -1.6, 0.3], "optB88-vdW": [-3.1, -0.6, 1.2], "RPBE": [-6.5, -3.4, -1.2], "range": [3.4, 2.8, 2.4], "range_without_RPBE": [1.2, 1.0, 0.9]}}}, "in_rev-vdW-DF2": {"apart": {"CH3C(O)2CHC(CH3)O*": "O to 1 Ir (×3); C to 1 Ir", "CH3C(O)O*": "O to 1 Ir (×2)", "CH3C(CH)O*": "C to 2 Ir; O to 1 Ir"}, "along_the_path": {"before": {"eV_against_the_top_on_the_structures_mesh": -0.15, "parting_C7–C9_Å": 1.61, "bonded": "O to 1 Ir (×3); C to 1 Ir"}, "top": {"eV_against_the_top_on_the_structures_mesh": 0.0, "parting_C7–C9_Å": 1.95, "bonded": "O to 1 Ir (×3); C to 1 Ir"}, "after": {"eV_against_the_top_on_the_structures_mesh": -1.34, "parting_C7–C9_Å": 3.88, "bonded": "O to 1 Ir (×3); C to 2 Ir"}}, "at_the_top": {"bonds_to_the_slab_Å": {"O6–Ir(s)": [2.07], "C7–Ir(s)": [2.06], "O14–Ir(s)": [2.01], "O15–Ir(s)": [2.01]}, "own_bonds_Å": {"C1–C5": 1.5, "C5–O6": 1.28, "C5–C7": 1.43, "C9–C10": 1.52, "C9–O14": 1.34, "C9–O15": 1.34}, "bader_charge_e": -0.96, "bader_charges_e": {"C1": 0.01, "C5": 0.74, "O6": -1.04, "C7": -0.18, "C9": 1.24, "C10": 0.04, "O14": -1.0, "O15": -0.99}, "work_function_eV": {"clean": 5.75, "with_it": 4.71}, "d_band_centre_of_the_bonded_atoms_when_clean_eV": -2.13, "largest_move_of_a_slab_atom_Å": 0.1, "wavenumbers_cm-1": "439i 76 112 131 142 167 204 220 227 258 260 320 341 365 496 570 582 590 629 675 838 899 919 960 975 995 1016 1105 1155 1188 1286 1337 1344 1382 1414 1426 1431 1435 2942 2963 3004 3011 3031 3060 3063", "structure_Å": "C1 0.00 0.00 4.10; H2 -0.92 -0.15 4.68; H3 0.86 -0.43 4.63; H4 0.18 1.08 4.01; C5 -0.10 -0.56 2.71; O6 1.03 -0.72 2.12; C7 -1.35 -0.93 2.13; H8 -2.22 -0.57 2.70; C9 -1.48 -2.82 2.57; C10 -1.50 -2.97 4.08; H11 -1.69 -4.02 4.31; H12 -2.30 -2.36 4.52; H13 -0.53 -2.68 4.51; O14 -0.37 -3.34 2.03; O15 -2.68 -3.13 2.05; Ir(s) 1.21 -0.86 0.06; Ir(s) -1.55 -0.83 0.09; Ir(s) -0.15 -3.27 0.04; Ir(s) -2.92 -3.24 0.06"}}, "run_times": ["a search for a fragment's poses with the learned potential PET-MAD (111 atoms): 418 s on 16 vCPUs (AMD EPYC).", "a search for a step's saddles with the learned potential PET-MAD (111 atoms): 676 s on 16 vCPUs (AMD EPYC).", "rev-vdW-DF2 search for a saddle and its ends in our DFT code, with the learned potential PET-MAD choosing the steps (111 atoms): 795 s on 16 vCPUs (AMD EPYC).", "rev-vdW-DF2 relaxation of a slab in our DFT code (96 atoms): 58 s on 16 vCPUs (AMD EPYC).", "rev-vdW-DF2 single point on a slab in our DFT code, with a search for lower electronic states, 3 runs (96 to 111 atoms): 37 to 477 s each on 16 vCPUs (AMD EPYC).", "r²SCAN+rVV10 single point on a slab in our DFT code, with a search for lower electronic states, 2 runs (96 to 111 atoms): 276 to 323 s each on 16 vCPUs (AMD EPYC).", "optB88-vdW single point on a slab in our DFT code, with a search for lower electronic states, 2 runs (96 to 111 atoms): 70 to 96 s each on 16 vCPUs (AMD EPYC).", "RPBE single point on a slab in our DFT code, with a search for lower electronic states, 2 runs (96 to 111 atoms): 52 to 61 s each on 16 vCPUs (AMD EPYC).", "searches for saddles and their ends with a learned potential, and not DFT (111 atoms): 20 s on one shared H100.", "rev-vdW-DF2 force constants of an adsorbate by finite differences in our DFT code, 3 runs (111 atoms): 708 to 975 s each on 16 vCPUs (AMD EPYC)."]}